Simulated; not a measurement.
{"formula": "Y2CrTcSi2C", "space_group": "Cm", "property": "plasma frequency and Fermi velocity", "method": {"name": "r²SCAN", "program": "The DFT code and BoltzTraP2 26.3.1", "known_error": "In our tests on 28 metals, its plasma frequencies missed the measured ones by 13% in the median and were mostly too high, most of all in the magnets Fe and FeSn, at 1.7 and 2.6 times the measured."}, "notes": ["BoltzTraP2 interpolated the bands from 2017 irreducible k-points. The sums over the Fermi surface are at 300 K, without spin–orbit coupling. The plasma frequency is Drude's, unscreened. All electrons are taken to have one mean free path λ, which isn't calculated. Correlations that make electrons heavier are left out.", "These are the figures of the magnetic order that is given, and can change much with that order.", "The remaining notes are on the crystal's structure and ground state.", "r²SCAN puts the magnetic metals Cr, Fe and Co too low in energy beside many of their compounds, so one that has been made can seem unstable, most of all where that element is among its competing phases.", "r²SCAN can give a metal moments that are too large, or that the real one lacks, and can choose the wrong order."], "structure": {"cell": {"a": 10.796, "b": 3.883, "c": 6.959, "beta": 126.71}, "sites": [["Y", "2a", 0, 0, 0], ["Y", "2a", 0.1409, 0, 0.5915], ["Cr", "2a", 0.3659, 0, 0.212], ["Tc", "2a", 0.7758, 0, 0.3835], ["Si", "2a", 0.4283, 0, 0.614], ["Si", "2a", 0.7118, 0, 0.9792], ["C", "2a", 0.5668, 0, 0.295]], "relaxed_in": "r²SCAN", "starting_structure": "a calculated one from the Open Quantum Materials Database"}, "values": {"plasma_frequency_eV": 2.07, "rms_fermi_velocity_1e5_m_per_s": 2.27, "resistivity_times_mean_free_path_1e-16_ohm_m2": 28.5, "lowest_plasma_frequency_eV": 1.25, "highest_plasma_frequency_eV": 3.09, "resistivity_times_mean_free_path_along_best_axis_1e-16_ohm_m2": 13.5, "resistivity_times_mean_free_path_along_worst_axis_1e-16_ohm_m2": 67.4}, "ground_state": {"method": "r²SCAN", "program": "dft", "energy_above_hull_meV_per_atom": 12, "magnetic_order": "antiferromagnetic"}, "notes_on_the_results": {"notes": ["The plasma frequency is 3.09 eV along b, 1.30 at 8° from [10−1] and 1.25 at 22° from [101], with a root mean square of 2.07. On their own k-mesh, these sums have 0.53 states per eV and atom at the Fermi level.", "The resistivity times λ is 13.5 × 10⁻¹⁶ Ω m² along b, 60.0 at 20° from a and 67.4 at 20° from the normal to the ab plane, with a harmonic mean of 28.5."]}, "run_times": {"this_property": ["r²SCAN single point with band energies, 9 runs (14 atoms, 576 k-points, spin-polarised): from 61 s (bands at 707 k-points) to 2.5 min (bands at 320 k-points) on 16 vCPUs, summing to 18 min.", "BoltzTraP2, band interpolation and Boltzmann transport, 4 runs (14 atoms, 10 bands): from 4 s (111 irreducible k-points) to 20 s (2,017 irreducible k-points) on 4 vCPUs (AMD EPYC), summing to 36 s.", "Together these used 4.7 vCPU-hours."]}}